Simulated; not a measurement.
{"formula": "PbHfO3", "space_group": "Pbam", "property": "the thermal expansion, the Grüneisen parameter, and the volume and bulk modulus when warm", "method": {"name": "quasi-harmonic phonons, starting from the crystal as relaxed in r²SCAN", "program": "The DFT code; the learned potential PET-OMAD; the learned potential PET-MAD; the learned potential PET-OMat", "settings": {"functional": "PBEsol", "axes": false}, "run_in": "PBEsol", "by_quantity": ["bulk modulus: PBEsol, Reuss's bound at 300 K, on the crystal relaxed again in that", "Grüneisen parameter: PBEsol, quasi-harmonic to first order, at 300 K, on the crystal relaxed again in that", "heat capacity: PBEsol, quasi-harmonic to first order, at constant pressure, with the electrons' part, if any, at 300 K, on the crystal relaxed again in that", "linear thermal expansion: PBEsol, quasi-harmonic to first order, at 300 K, on the crystal relaxed again in that; a mean over directions", "mean linear thermal expansion: PBEsol, quasi-harmonic to first order, on the crystal relaxed again in that; a mean over directions"], "in_general": "Phonons at a few wavevectors are calculated with the crystal pulled and pushed, after relaxing it in the chosen functional. Grüneisen's relation gives the expansion, at the volume of 0 K. Further anharmonicity and magnetic disorder are left out. For 50 simple crystals at 300 K, PBEsol and r²SCAN were typically 5–10% off measurement, and one time in ten a quarter off (Adachi, 2009; Corruccini and Gniewek, 1961; others). The DFT code gives the forces and stresses. Our own scripts take the compliance and the phonons by finite differences, and sum over the modes. Learned potentials, on structures that they relaxed, usually guide the choice of wavevectors and swelling.", "caveats": ["Learned potentials only chose its wavevectors and screened its stability.", "This first-order formula was chosen here over the full quasi-harmonic one because it matched measured expansions better, and this crystal may have been among those compared."]}, "caution": "Some of these results are doubtful; see the notes after them.", "values": {"mean_linear_thermal_expansion_at_300_K_by_PBEsol_in_10⁻⁶/K": 4.7, "mean_linear_thermal_expansion_from_300_to_1000_K_by_PBEsol_in_10⁻⁶/K": 5.4, "mean_Grüneisen_parameter_at_300_K_by_PBEsol": 0.73, "thermal_pressure_coefficient_at_300_K_by_PBEsol_in_MPa/K": 1.83, "Reuss_bulk_modulus_at_300_K_by_PBEsol_in_GPa": "128.9 (and 133.6 at 0 K without vibrations)", "heat_capacity_at_constant_pressure_at_300_K_by_PBEsol_in_J/(K·mol_of_atoms)": 21.1, "volume_at_300_K_with_vibrations_by_PBEsol_in_Å³_per_atom": "14.01 (and 13.92 without them)", "mean_linear_thermal_expansion_at_300_K_in_the_full_quasi-harmonic_approximation_by_PBEsol_in_10⁻⁶/K": 4.9, "share_of_the_positive_part_of_the_expansion_at_300_K_that_modes_with_a_negative_Grüneisen_parameter_cancel_by_PBEsol_in_%": 22}, "structure": {"cell": {"a": 5.87, "b": 11.734, "c": 8.187}, "sites": [["Pb", "4g", 0.2062, 0.1301, 0], ["Pb", "4h", 0.1994, 0.1246, 0.5], ["Hf", "8i", 0.2413, 0.3762, 0.2504], ["O", "4e", 0, 0, 0.2927], ["O", "4f", 0, 0.5, 0.2683], ["O", "4g", 0.2039, 0.9017, 0], ["O", "4h", 0.2273, 0.8465, 0.5], ["O", "8i", 0.0286, 0.2394, 0.2221]], "relaxed_in": "r²SCAN", "starting_structure": "a measured one from the Crystallography Open Database"}, "notes_on_the_results": {"notes": ["Thermal expansion, quasi-harmonic to first order, in the DFT code with PBEsol, after relaxing the crystal again in that method, to 13.92 Å³ per atom. The phonons are frozen waves at 4 special wavevectors, in supercells of up to 80 atoms, with the crystal pulled and pushed by up to 0.8%. As a check, a set that samples the zone more coarsely (2 special wavevectors, in supercells of up to 80 atoms) gives a mean coefficient of 4.9 × 10⁻⁶/K and a mean Grüneisen parameter of 0.76. Both sets were chosen by the learned potentials PET-OMAD and PET-OMat, which give 4.6 and 5.8 × 10⁻⁶/K for the mean coefficient, on structures that the potentials relaxed and DFT didn't.", "At 300 K the mean linear coefficient is 4.7 × 10⁻⁶/K. The mean coefficient is 2.9 at 100 K, 3.9 at 200 K, 5.1 at 400 K, 5.3 at 500 K, 5.6 at 700 K, 5.7 at 1000 K and 5.8 at 1300 K, and averages 5.4 from 300 to 1000 K. The modes and the stiffness are kept as at 0 K, so a real crystal's coefficient usually rises further when hot.", "At 300 K the coefficient is the mean Grüneisen parameter, 0.73, times the heat capacity, 2.51 J/(K cm³), over three times the bulk modulus, 131.0 GPa by Reuss's bound, all at the volume that zero-point motion gives at 0 K. The first two multiply to the thermal pressure coefficient, by which the pressure rises at fixed volume: 1.83 MPa/K. The full quasi-harmonic approximation, which lets the crystal soften as it swells and here, as a simplification, takes each frequency as a straight line in the strain, gives 4.9 × 10⁻⁶/K, and in insulators tends to overshoot.", "The lowest third of the modes, at 78 cm⁻¹ on average and with 56% of their kinetic energy on Pb, have a Grüneisen parameter of 1.04, and add 2.6 × 10⁻⁶/K to the mean coefficient. For the middle third (216 cm⁻¹, 67% on O) those are 0.25 and 0.6, and for the highest (500 cm⁻¹, 98% on O) 0.95 and 1.5. In the coarser set of wavevectors the parameters differ from these by up to 0.11, and the frequencies by up to 2%.", "Modes with a negative Grüneisen parameter, which stiffen as the crystal swells, take 1.3 × 10⁻⁶/K from the mean coefficient, which is 22% of what the rest adds. In the coarser set that share is 19%. They lie at 146 cm⁻¹ on average, with 56% of their kinetic energy on O.", "Zero-point motion changes the static crystal's volume by +0.37%, and warming to 300 K by a further +0.29%, which makes 14.01 Å³ per atom. That takes the bulk modulus from the static crystal's 133.6 GPa to 128.9. The heat capacity at 300 K is 21.1 J/(K·mol of atoms) at constant volume, and 21.1 at constant pressure.", "The calculated modes' frequencies follow, in cm⁻¹ at the volume of 0 K, with each one's Grüneisen parameter under an even pressure in brackets. At q = (0, 1/2, 0), which stands for 25.0% of the zone: 2 × 30 (2.28), 2 × 35 (0.17), 2 × 42 (4.58), 2 × 47 (2.23), 2 × 48 (−2.80), 2 × 57 (2.70), 2 × 59 (3.03), 2 × 59 (0.58), 2 × 63 (2.04), 2 × 67 (−0.32), 2 × 69 (0.84), 2 × 72 (3.26), 2 × 74 (0.15), 2 × 85 (−5.22), 2 × 96 (−0.29), 2 × 102 (1.26), 2 × 111 (0.89), 2 × 113 (−2.06), 2 × 124 (0.67), 2 × 128 (−0.67), 2 × 151 (−1.93), 2 × 163 (0.61), 2 × 168 (0.70), 2 × 174 (−0.42), 2 × 181 (2.05), 2 × 189 (0.61), 2 × 192 (0.82), 2 × 203 (0.45), 2 × 204 (0.12), 2 × 208 (−0.04), 2 × 209 (−0.15), 2 × 225 (0.73), 2 × 226 (−0.38), 2 × 238 (1.07), 2 × 240 (0.84), 2 × 246 (−2.32), 2 × 259 (0.27), 2 × 273 (−0.54), 2 × 275 (0.46), 2 × 290 (−0.44), 2 × 291 (0.77), 2 × 308 (−0.65), 2 × 321 (0.26), 2 × 326 (−0.25), 2 × 379 (0.61), 2 × 386 (1.14), 2 × 400 (0.74), 2 × 408 (0.49), 2 × 489 (2.23), 2 × 497 (1.58), 2 × 508 (1.52), 2 × 520 (1.59), 2 × 534 (1.96), 2 × 553 (2.07), 2 × 562 (1.96), 2 × 584 (1.20), 2 × 669 (1.29), 2 × 713 (1.17), 2 × 750 (0.88), 2 × 777 (0.97). At q = (0, 1/2, 1/2), which stands for 25.0% of the zone: 2 × 34 (6.70), 2 × 38 (3.13), 2 × 45 (−2.22), 2 × 45 (2.19), 2 × 51 (0.97), 2 × 53 (0.91), 2 × 58 (1.56), 2 × 59 (2.41), 2 × 64 (0.58), 2 × 66 (−0.32), 2 × 71 (0.01), 2 × 72 (2.05), 2 × 84 (−0.09), 2 × 87 (−2.25), 2 × 110 (1.01), 2 × 111 (0.29), 2 × 117 (−0.81), 2 × 118 (0.79), 2 × 126 (0.43), 2 × 148 (−0.34), 2 × 158 (0.73), 2 × 160 (0.77), 2 × 164 (−2.71), 2 × 177 (0.74), 2 × 182 (1.33), 2 × 185 (1.13), 2 × 195 (−0.18), 2 × 197 (−0.66), 2 × 201 (−0.21), 2 × 209 (−0.72), 2 × 213 (1.19), 2 × 216 (−0.41), 2 × 218 (0.54), 2 × 224 (0.24), 2 × 231 (0.65), 2 × 236 (0.72), 2 × 254 (−0.02), 2 × 259 (−0.62), 2 × 261 (−0.50), 2 × 287 (−0.45), 2 × 311 (−0.67), 2 × 312 (0.12), 2 × 321 (0.76), 2 × 330 (0.22), 2 × 383 (0.94), 2 × 387 (0.65), 2 × 399 (0.63), 2 × 401 (0.49), 2 × 499 (2.15), 2 × 500 (2.02), 2 × 526 (1.82), 2 × 535 (1.80), 2 × 545 (1.94), 2 × 547 (1.62), 2 × 565 (1.55), 2 × 578 (1.40), 2 × 681 (1.05), 2 × 694 (1.31), 2 × 760 (0.91), 2 × 765 (0.98). At q = (1/2, 1/2, 0), which stands for 25.0% of the zone: 2 × 37 (1.36), 2 × 41 (4.98), 2 × 45 (0.66), 2 × 46 (5.12), 2 × 49 (1.59), 2 × 55 (2.98), 2 × 56 (2.31), 2 × 60 (−0.31), 2 × 61 (2.75), 2 × 67 (0.57), 2 × 73 (0.05), 2 × 83 (0.63), 2 × 88 (0.63), 2 × 90 (0.22), 2 × 110 (−1.90), 2 × 111 (0.95), 2 × 121 (0.46), 2 × 121 (0.37), 2 × 126 (−0.23), 2 × 138 (0.41), 2 × 145 (−0.16), 2 × 158 (0.52), 2 × 160 (1.46), 2 × 167 (−0.12), 2 × 173 (1.45), 2 × 187 (1.60), 2 × 206 (1.11), 2 × 207 (−0.10), 2 × 213 (0.03), 2 × 214 (0.64), 2 × 219 (0.03), 2 × 222 (0.27), 2 × 232 (0.92), 2 × 243 (0.22), 2 × 254 (1.01), 2 × 258 (0.20), 2 × 268 (0.48), 2 × 278 (0.49), 2 × 282 (−0.84), 2 × 291 (−1.31), 2 × 293 (0.26), 2 × 298 (0.49), 2 × 298 (−0.18), 2 × 322 (0.31), 2 × 387 (0.19), 2 × 396 (0.13), 2 × 410 (0.30), 2 × 420 (0.24), 2 × 482 (2.41), 2 × 502 (1.52), 2 × 505 (1.63), 2 × 508 (2.19), 2 × 528 (1.91), 2 × 541 (1.68), 2 × 558 (2.03), 2 × 585 (1.30), 2 × 678 (1.63), 2 × 734 (0.63), 2 × 743 (1.24), 2 × 762 (0.86). At q = (1/2, 1/2, 1/2), which stands for 25.0% of the zone: 2 × 38 (6.05), 2 × 44 (1.91), 2 × 44 (3.07), 2 × 44 (5.63), 2 × 51 (2.79), 2 × 54 (1.85), 2 × 56 (3.11), 2 × 61 (2.21), 2 × 62 (0.31), 2 × 63 (−0.64), 2 × 67 (−0.21), 2 × 70 (−0.36), 2 × 113 (1.10), 2 × 113 (1.54), 2 × 115 (−2.32), 2 × 116 (−0.50), 2 × 123 (0.39), 2 × 130 (−0.30), 2 × 137 (1.03), 2 × 143 (1.90), 2 × 156 (0.00), 2 × 157 (0.69), 2 × 158 (0.73), 2 × 161 (1.12), 2 × 179 (0.28), 2 × 181 (−0.49), 2 × 183 (−0.02), 2 × 200 (1.13), 2 × 208 (0.95), 2 × 211 (0.44), 2 × 223 (0.45), 2 × 229 (0.74), 2 × 236 (0.04), 2 × 238 (−0.22), 2 × 242 (0.20), 2 × 243 (0.91), 2 × 268 (−0.35), 2 × 279 (0.17), 2 × 282 (0.03), 2 × 294 (−0.46), 2 × 304 (0.08), 2 × 304 (−0.25), 2 × 309 (0.40), 2 × 310 (0.32), 2 × 393 (0.47), 2 × 397 (0.21), 2 × 401 (0.17), 2 × 404 (0.48), 2 × 493 (2.39), 2 × 496 (2.23), 2 × 524 (1.97), 2 × 531 (1.78), 2 × 543 (1.71), 2 × 549 (1.90), 2 × 556 (1.24), 2 × 569 (1.49), 2 × 708 (1.33), 2 × 717 (1.41), 2 × 746 (0.70), 2 × 749 (0.81). Here q is in the reciprocal axes of the conventional cell.", "In DFT the crystal is stable at the wavevectors that were calculated, near the volume that zero-point motion gives it. It is stable throughout the zone in the learned potentials PET-OMAD and PET-OMat, on structures that the potentials relaxed and DFT didn't. But in the learned potential PET-MAD, which relaxes the structure in place of DFT, the crystal has an imaginary mode of 35i cm⁻¹ at rest or under a slight strain. None of the distortions that DFT tried, frozen in with nothing relaxed, lowers its energy noticeably. If it has a very soft mode after all, DFT's wavevectors miss what that adds. Left out are defects, melting and other changes of phase, and any anharmonicity beyond the modes' shift with strain."], "on_the_method": {"caveats": ["In DFT the crystal is stable at the wavevectors that were calculated, near the volume that zero-point motion gives it. It is stable throughout the zone in the learned potentials PET-OMAD and PET-OMat, on structures that the potentials relaxed and DFT didn't. But in the learned potential PET-MAD, which relaxes the structure in place of DFT, the crystal has an imaginary mode of 35i cm⁻¹ at rest or under a slight strain."]}}, "run_times": {"this_calculation": ["PBEsol single point, 43 runs (40 atoms): from 17 s (16 k-points) to 62 s (54 k-points) on 4 vCPUs (AMD EPYC), summing to 40 min.", "PBEsol single point, 134 runs: from 18 s (40 atoms, 80 k-points) to 4.8 min (80 atoms, 18 k-points) on 16 vCPUs, summing to 2.8 h.", "PBEsol relaxation (40 atoms, 16 k-points, 7 steps): 74 s on 16 vCPUs (Intel Xeon).", "The learned potential PET-OMAD, relaxation, and quasi-harmonic phonons in supercells (40-atom unit cell): 1.7 min on 16 vCPUs (Intel Xeon).", "The learned potential PET-MAD, relaxation, and quasi-harmonic phonons in supercells (40-atom unit cell): 3.9 min on 16 vCPUs (AMD EPYC).", "The learned potential PET-OMat, relaxation, and quasi-harmonic phonons in supercells (40-atom unit cell): 2.6 min on 16 vCPUs (AMD EPYC).", "The learned potential PET-MAD, search for soft phonons and shears in small supercells, with nothing relaxed (40-atom unit cell, 8 irreducible q-points): 3.5 min on 4 vCPUs (AMD EPYC).", "The learned potential PET-OMat, search for soft phonons and shears in small supercells, with nothing relaxed (40-atom unit cell, 8 irreducible q-points): 2.3 min on 4 vCPUs (AMD EPYC).", "Together these used 50 vCPU-hours."]}}